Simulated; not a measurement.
{"formula": "Er3Ni13B2", "space_group": "P6/mmm", "property": "magnetic moments under pressure", "method": {"name": "r²SCAN, from cells of slightly less and more volume with the shape and atoms relaxed, at 0 K", "program": "our DFT code", "known_error": "In our tests of r²SCAN on three strongly magnetic metals, the net moment's fall with pressure was within 12% of the measured one in two of them, but three times too small in YFe₂, and in 29 crystals whose d ln m/d ln V was 1 or more, another meta-GGA found no magnetic order in half, and typically differed by a factor of two in the rest; none of those tests used our PAW files with 4f in the core."}, "notes": ["The remaining notes are on the crystal's structure and ground state.", "Er is calculated as trivalent, with its 4f electrons held in the core, so their moment and levels are left out. Its PAW file is pslibrary's, regenerated with an added f projector that was set by agreement with VASP."], "caution": "The crystal's structure or ground state is in some doubt; see the notes after the results.", "values": {"log_moment_slope_with_log_volume": 1.8, "hydrostatic_bulk_modulus_GPa": 175}, "structure": {"cell": {"a": 4.872, "c": 10.782}, "sites": [["Er", "1a", 0, 0, 0], ["Er", "2e", 0, 0, 0.3272], ["Ni", "3g", 0.5, 0, 0.5], ["Ni", "4h", "1/3", "2/3", 0.3198], ["Ni", "6i", 0.5, 0, 0.1342], ["B", "2c", "1/3", "2/3", 0]], "relaxed_in": "r²SCAN", "starting_structure": "a calculated one from the Materials Project"}, "ground_state": {"method": "r²SCAN", "program": "our DFT code", "energy_above_hull_meV_per_atom": 3, "magnetic_order_without_4f_moments": "antiferromagnetic", "kind_of_order_is_decided_in_this_method": false}, "notes_on_the_results": {"notes": ["With 2% less and more volume (steps of 0.02 in ln V), and the shape and atoms relaxed, in the same magnetic order, the pressure changes by +3.66 and −3.33 GPa, which is a bulk modulus of 175 GPa. Each 1% of volume changes a by 0.36% and c by 0.28%.", "The integral of the spin density's size, which is 0.23 μB per atom, changes by −3.52% when squeezed and by +3.68% when stretched, so d ln m/d ln V is 1.80.", "The remaining notes are on the crystal's structure and ground state.", "The magnetic order is undecided, since the lowest states are too close to rank with confidence. DFT often gives a metal weak moments, outside its 4f shells, that the real one lacks, so this one's may not be real. In the real crystal, ordered 4f spins can induce such weak moments, and set their order."]}, "run_times": {"this_property": ["Our DFT code, r²SCAN relaxation in a fixed cell, 5 runs (36 atoms, 300 k-points, spin-polarised): from 1.8 min (1 step) to 3.7 min (4 steps) on 16 vCPUs (AMD EPYC), summing to 13 min."]}}